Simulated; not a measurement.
{"formula": "Cs2UO4", "space_group": "I4/mmm", "property": "barrier to an ion's migration", "of": {"ion": "O", "charge": -2, "mechanism": "vacancy", "path": "the easiest"}, "method": {"name": "r²SCAN in a supercell, on paths from nudged elastic bands in the learned potential PET-OMat", "program": "The DFT code, with UPET 0.3.1 and ASE 3.30 for the paths", "known_error": "For doubly charged ions in crystals without moments we have compared only four barriers with measurements, which plain r²SCAN missed by 0.1 to 0.3 eV, three of them too low."}, "notes": ["The barrier is the least energy, above the lowest form of one isolated vacancy, at which the hops that were found join into an endless path. The energy to make the vacancy, its binding to other defects, and zero-point motion are left out.", "The supercell has 63 atoms and repeats every 12.0 Å, with the crystal's lattice held. The vacancy is made by removing O²⁻, against a uniform background charge, so no polaron goes with it.", "The potential's own figures come from structures that the learned potential PET-OMat relaxed and DFT didn't. The potential was trained on PBE, and has no notion of charge.", "Within one search, any second potential only recalculates the energies, with no atom moved, and its figures aren't given here.", "An element's sites are numbered in the order in which the structure lists them.", "The search follows a limited number of forms and hops, and can miss a lower path.", "Fixed settings of the search for hops, unless a run says otherwise: BFGS relaxes the defect's forms to 0.015 eV/Å or for 150 steps, whichever comes first. Each hop is first relaxed halfway along, in up to 5 of the roomiest ways past the atoms in between. Only hops that may bear on a barrier, and a few more, get a band, by one of those ways. Another way gets one only if its middle lies below that band's top, so a lower way can be missed. A band starts with 5 to 9 images between its ends, and has springs of 1 eV/Å² and the improved tangent. FIRE moves it to 0.3 eV/Å or for 25 steps, and then, with its top image climbing and looser limits for the others, to 0.04 eV/Å or for 80 steps. A band that passes a resting place is split there. A top image that hasn't settled is then moved on its own, by BFGS. A hop is given up if its ends relax to other places, if over 0.12 eV/Å is left on its top image, or if an atom jumps over 2.2 Å between images. In a larger cell BFGS relaxes each form and saddle to 0.01 eV/Å or for 110 steps, with a saddle kept from moving along its unstable mode, or along its band if none is found. It counts as lost there if its fastest atom's distance to one of its 4 nearest neighbours changes by over 0.3 Å. Any band still running 120 minutes into the search is stopped, and so is any relaxation at 180 minutes.", "Fixed settings of the denser bands in PET-OMat: up to 12 hops that still have no saddle, and may decide the easiest path or the barrier that was asked for, get such bands from two starts, and keep the lower. Those have 7 to 35 images between their ends, whatever number the run has set, and springs of 5 eV/Å². FIRE moves them whole for up to 250 steps, and only then do their top images climb, by BFGS. They are given up 220 minutes into the search, and in this potential the search's other two limits on time are 180 minutes longer than usual.", "Fixed settings of DFT's correction of a hop: it takes up to 10 quasi-Newton steps, which start from the potential's force constants and move no atom over 0.2 Å. They end once the next is predicted to change the energy by under 0.02 eV, or 0.06 after the last that is allowed, and that change is added. A saddle whose first forces reach 0.15 eV/Å (rms) is also tested by a step off it, if any step is left.", "The values leave out spin–orbit coupling.", "The remaining notes are on the crystal's structure and ground state.", "Where empty 5f levels set the gap, that in r²SCAN can be far narrower than a hybrid functional's, and we haven't tested it against measurement.", "With spin–orbit coupling a gap in r²SCAN is usually too narrow, so it needn't be nearer the real one than the gap without."], "caution": "Some of these results are doubtful; see the notes after them.", "values": {"barrier_eV": 0.76, "path_crosses_the_crystal": "in the ab plane", "hops_calculated_in_DFT": [{"between": "O2 and O1", "length_Å": 2.92, "direction": "in the bc plane", "saddle_above_the_lowest_form_eV": 0.76}], "energy_above_the_lowest_form_eV": {"O2": 0.0, "O1": 0.43}, "neighbours_of_the_moving_ion": {"at_the_limiting_saddle": "1 U at 1.93 Å and 2 Cs at 2.85 Å", "nearest_other_atom_there": "O at 2.79 Å", "nearest_U_there_had_they_not_moved": "1.81 Å", "nearest_U_when_it_is_on_its_lattice_site": "2 at 2.20 Å"}, "by_the_learned_potential_alone": {"barrier_without_size_correction_eV": null, "energies_along_the_limiting_hop_without_size_correction_eV": [0.0, 0.16, 0.59, 0.86, 0.77, 0.55, 0.43], "limiting_hop_bows_by_Å": 0.4}}, "structure": {"cell": {"a": 4.404, "c": 14.974}, "sites": [["Cs", "4e", 0, 0, 0.3445], ["U", "2a", 0, 0, 0], ["O", "4c", 0, 0.5, 0], ["O", "4e", 0, 0, 0.1284]], "relaxed_in": "r²SCAN", "starting_structure": "a calculated one from the Materials Project"}, "ground_state": {"method": "r²SCAN", "program": "dft", "energy_above_hull_meV_per_atom": 0, "magnetic_order": "none"}, "notes_on_the_results": {"notes": ["As the potential relaxes it in this supercell, without DFT, the vacancy is lowest at O2. It is 0.43 eV higher at O1.", "The barrier isn't corrected for the strain between the defect and its periodic copies, which is often worth 0.1 eV. The potential's correction, from a cell of 252 atoms (18.7 Å), wasn't applied, since its energies shift there against each other by up to 0.23 eV, which is more than strain would explain, so the cell's size may matter more than usual. With the larger cell's energies, the potential's own barrier would go from 0.86 to 0.63 eV. No elastic band was run there, and its forms and saddles were only relaxed again, so one of them may have turned into another.", "On the potential's vacancy and saddle, r²SCAN found forces of 0.47 eV/Å (rms). Relaxing them in r²SCAN moved atoms by up to 0.11 Å. That took 2 steps for the vacancy and 2 steps for the saddle.", "Of 9 candidate hops, the potential has a finished band for 8. With no correction for the cell's size, it has the limiting hop's top at 0.86 eV. The lowest hops that this calculation left to the potential are one from O1 to O1, of 3.11 Å along ⟨110⟩, with its top at 1.36 eV; one from O2 to O2, of 4.40 Å along a, at 2.05 eV; one from O1 to O1, of 4.40 Å along a, at 3.10 eV. Those with no finished band include one from O2 to O2, of 6.23 Å along ⟨110⟩, whose roughly relaxed middle lies at 1.45 eV (though its saddle is probably over 3.51).", "Joining hops into one network in all three directions takes 4.43 eV, by a calculation that rests partly on structures which only the potential relaxed.", "The potential's own barrier has no value, since the top of a hop that may decide the barrier changes from 0.86 to 0.63 eV between supercells of 63 and 252 atoms. Taken as they stand, its energies give 0.86 eV in this supercell."]}, "run_times": {"this_property": ["The learned potential PET-OMat, relaxations and nudged elastic bands for a vacancy's hops, then single points of the smaller cell in MACE-MPA-0 (62 atoms, at least 8 paths, minima and saddles relaxed again with 251 atoms): 45 min on 16 vCPUs (AMD EPYC).", "The learned potential PET-OMat, finite-difference Hessian to precondition DFT's steps, 3 runs (62 atoms): 39 to 41 s each on 4 vCPUs (AMD EPYC), summing to 2.0 min.", "r²SCAN single point, 10 runs (62 atoms, 1 k-point, charged cell): 22 to 39 s each on 4 vCPUs (AMD EPYC), summing to 5.1 min.", "Together these used 12 vCPU-hours."]}}